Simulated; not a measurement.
{"formula": "ZnSiAsP", "space_group": "Cc", "property": "point defect", "of": {"defect": "As vacancy"}, "method": {"name": "r²SCAN supercell at one k-point, searched from several starting structures in PBEsol, corrected for its size, and set against HSE06's band edges", "program": "VASP 6.6.1, with our DFT code for the band edges and the permittivity, and pydefect 0.10.1 for the correction", "known_error": "Seven anion vacancies' levels were 0.6 eV from measured ones on average; formation energies were 0.5 eV off for Schottky and Frenkel pairs, nearly all in halides, and a like calculation of neutral oxygen vacancies was 0.8 eV off."}, "notes": ["Charges from +3 to −1 were calculated, in a supercell of 48 atoms whose images lie 10.2 Å apart. There, at one mean-value k-point, away from Γ, VASP relaxed twelve defect structures with PBEsol, and then, with r²SCAN, the best at each charge that the defect held. A relaxation stops, often at its first step in the second functional, once it is predicted to gain under 4 meV more in the first or 8 meV in the second, and that gain is counted. One that runs out of steps may have up to 50 meV left. The size correction (after Kumagai and Oba) uses a static permittivity of 11.8 to 12.0 by axis.", "The remaining notes are on the crystal's structure and ground state.", "The gap in r²SCAN is typically 20 to 30% too narrow, by our tests."], "structure": {"cell": {"a": 7.771, "b": 7.766, "c": 6.576, "beta": 125.75}, "sites": [["Zn", "4a", 0, 0.1338, 0], ["Si", "4a", 0.0137, 0.3803, 0.4998], ["As", "4a", 0.1403, 0.1307, 0.7499], ["P", "4a", 0.1256, 0.3842, 0.2502]], "relaxed_in": "r²SCAN", "starting_structure": "a calculated one from the Open Quantum Materials Database"}, "values": {"host_band_gap_eV": 1.81, "stable_charges": [1, 0, -1], "transition_levels": [{"charges": "+1/0", "above_valence_band_eV": 0.69, "below_conduction_band_eV": 1.11}, {"charges": "0/-1", "above_valence_band_eV": 1.18, "below_conduction_band_eV": 0.63}], "formation_energy_with_fermi_level_at_valence_band_top_eV": {"+1": 1.9, "0": 2.59, "-1": 3.77}, "formation_energy_with_fermi_level_in_mid_gap_eV": 2.59, "growth_for_these_energies": {"favours_the_defect": "most", "chemical_potentials_from_elements_at_0_K_eV": {"As": -0.56}, "in_equilibrium_with": ["elemental Si", "elemental Zn", "solid ZnSiAs₂ from the Materials Project"]}, "opposite_growth": {"chemical_potentials_from_elements_at_0_K_eV": {"As": 0.0}, "in_equilibrium_with": ["elemental As"], "adds_to_formation_energy_eV": 0.56}, "unpaired_electrons": {"+1": 0, "0": 1, "-1": 0}, "capture_of_a_carrier": {"charge_before": 1, "captures": "electron", "zero_phonon_line_eV": 1.11, "relaxation_energy_eV": 0.22, "mean_phonon_energy_meV": 31, "huang_rhys_factor": 6.9, "classical_barrier_to_nonradiative_capture_eV": 0.94, "emission_peak_if_radiative_eV": 0.9, "emission_width_at_300_K_eV": 0.26}}, "ground_state": {"method": "r²SCAN", "program": "our DFT code", "energy_above_hull_meV_per_atom": 4, "magnetic_order": "none"}, "notes_on_the_results": {"notes": ["Aligned by the mean electrostatic potential, HSE06's valence-band top lies 0.27 eV below r²SCAN's, and its conduction-band bottom 0.11 eV above r²SCAN's, whose gap is 1.43 eV with the supercell's settings. Unless it is said below, a deep level stays put while those edges move, so its depth changes by that edge's shift.", "At a charge of +1, its 2 nearest Si (at first 2.36 Å away) move about 0.2 Å inwards, and its 2 nearest Zn (at first 2.45 Å away) move about 0.35 Å outwards. At a charge of 0, with one unpaired electron and 52% of the atoms' spin on two Si, its 2 nearest Si (at first 2.36 Å away) move about 0.25 Å inwards, and its 2 nearest Zn (at first 2.45 Å away) move about 0.25 Å outwards. At a charge of −1, its 2 nearest Si (at first 2.36 Å away) move about 0.25 Å inwards, and its 2 nearest Zn (at first 2.45 Å away) move by up to 0.2 Å outwards and 0.7 Å inwards.", "These energies put the crystal 4 meV per atom above its competing phases of other formulas, which is within the functional's error, so it is taken as level with them, which narrows the chemical potentials' range or fixes them.", "At a charge of +1 the defect can capture an electron from the conduction-band bottom, which frees 1.11 eV. The atoms then move, by 2.4 amu^½ Å in mass-weighted distance, and give 0.22 eV to phonons, so the emission peaks at 0.90 eV. Of that relaxation, 0.02 eV is the correction for the cell's size, mostly for the ions' polarisation beyond it. The motion and its forces are only those within the cell. By the forces that set off that motion, the phonons' mean energy is 31 meV, and so the Huang–Rhys factor is 6.9. That makes the band 0.19 eV wide at half its height in the cold, and 0.26 eV at 300 K. The two states' parabolas cross 0.94 eV up, which is the classical barrier to capture without light. Any error in HSE06's gap passes into these energies. Stiff modes rule the phonons' mean energy, so the Huang–Rhys factor is a lower bound. In our tests in GaN, this method's emission peaks were 0.15 to 0.9 eV too low."]}, "run_times": {"this_property": ["Our DFT code, r²SCAN single point (8 atoms, 60 k-points): 10 s on 4 vCPUs (AMD EPYC).", "Our DFT code, HSE06 single point with band energies (8 atoms, 100 k-points, bands at 3 k-points): 83 s on 16 vCPUs (AMD EPYC).", "Our DFT code, r²SCAN single point with band energies (8 atoms, 128 k-points, bands at 4 k-points): 17 s on 4 vCPUs (AMD EPYC).", "Our DFT code, r²SCAN DFPT Γ-point phonons, permittivity and Born charges with their ground state (8 atoms, 128 k-points, 432-point k-mesh for the density and further k-points of its own for the field's response): 75 s on 16 vCPUs (AMD EPYC).", "pydefect, finite-size charge corrections, 12 runs: 2 to 3 s each on 4 vCPUs, summing to 28 s.", "Its runs, timed or not, include those on the perfect crystal, and any on an element, but not those behind its hull of competing phases."]}}